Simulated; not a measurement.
{"formula": "C22H17N", "space_group": "C2", "property": "relaxed structure and formation energy", "method": {"name": "r²SCAN+rVV10", "program": "dft", "known_error": "On molecular and organic crystals with hydrogen in our tests, none with a Hubbard U, it put 14 formation energies 0.1 eV per atom below their measured enthalpies, and made volumes 5% too small, on average. Its competing phases and elements may have used any of our builds. Put on one zero, their energies agreed within 0.13 meV per atom in nine of ten, but about one magnetic run in fifty ended in another state."}, "notes": ["A learned potential took the relaxation's first steps, and DFT finished it. No distortion of lower symmetry was looked for, except any that an order of spins or orbitals brings, so the crystal may be unstable against one.", "The hull is built from a list of measured and predicted phases of these elements, in the same method. Most of those were relaxed by a learned potential and then loosely by DFT, which in a few left the potential's cell as it was.", "The formation energy leaves out zero-point energy, which matters with so much hydrogen.", "The cohesive energy is relative to free atoms, and not to free molecules.", "An organic compound can lie far above the hull and still keep, since its bonds change only over high barriers.", "The groups are judged by their atoms' distances, and leave out bonds to metals.", "A label such as C1 counts that element's sites, in the structure's order.", "The formation energy is relative to graphite, H₂ molecules and N₂ molecules.", "Our list of phases has no other structure of this formula, so none was compared.", "In a crystal of molecules, the gap in r²SCAN+rVV10 was typically 35 to 45% narrower than by G₀W₀ in our tests."], "values": {"formation_energy_eV_per_atom": 0.021, "energy_above_hull_meV_per_atom": 170, "cohesive_energy_eV_per_atom": 5.33, "band_gap_eV": 2.94, "gap_is_direct": false, "least_direct_gap_eV": 2.96, "density_g_per_cm3": 1.32, "volume_Å3_per_atom": 9.28, "magnetic_order": "none", "covalent_groups_of_non_metals_per_formula_unit": {"C22H17N": 1}, "dimensions_of_bonding": 0, "is_polar": true, "nearest_neighbours_Å": {"C–H": 1.08, "C–N": 1.38, "C–C": 1.39}, "neighbours": {"C1, C3, C4, C5, C8, C9, C10, C11 and C12": "1 H at 1.08 Å and 2 C at 1.39 to 1.41 Å (C–C–C 108 to 121°)", "C2 and C6": "2 C at 1.39 to 1.46 Å and 1 N at 1.38 to 1.43 Å", "C7": "3 C (2 at 1.40 and 1 at 1.46 Å)", "H1, H2, H3, H4, H5, H6, H7, H8 and H9": "1 C at 1.08 Å", "N": "3 C (2 at 1.38 and 1 at 1.43 Å)"}, "lowest_mixture_of_other_formulas": [{"formula": "C", "share_of_atoms": 0.463}, {"formula": "CH4", "space_group": "I-43m", "share_of_atoms": 0.438, "formation_energy_eV_per_atom": -0.258, "structure_is_from": "the Materials Project"}, {"formula": "NH3", "space_group": "P2_13", "share_of_atoms": 0.1, "formation_energy_eV_per_atom": -0.365, "structure_is_from": "the Materials Project"}], "energy_above_that_mixture_meV_per_atom": 170}, "measured": ["Measured at 133 K: a = 11.177 Å, b = 11.755 Å, c = 5.896 Å and β = 93.09° (Younis et al., Organometallics, 2015; COD 4086042). The relaxed volume is 4.0% smaller. In the measured cell, the relaxed fractional coordinates put every atom but H within 0.07 Å of its measured place, and every H within 0.20 Å. A measured place of H is often rough, above all where it was found with X-rays, which hardly see H and put it too near the atom that it is bonded to.", "Measured: volume 9.67 Å³/atom (133 K, diffraction)."], "structure": {"cell": {"a": 10.954, "b": 11.645, "c": 5.832, "beta": 93.58}, "sites": [["C", "2a", 0, 0, 0], ["C", "2a", 0, 0.2375, 0], ["C", "4c", 0.0432, 0.0594, 0.1955], ["C", "4c", 0.0434, 0.1788, 0.1962], ["C", "4c", 0.0449, 0.5417, 0.9187], ["C", "4c", 0.0721, 0.4284, 0.8698], ["C", "4c", 0.1619, 0.3864, 0.7157], ["C", "4c", 0.1604, 0.8221, 0.5861], ["C", "4c", 0.1748, 0.4459, 0.5097], ["C", "4c", 0.1724, 0.7617, 0.3826], ["C", "4c", 0.2397, 0.293, 0.7674], ["C", "4c", 0.2374, 0.9145, 0.6398], ["H", "2a", 0, 0.9069, 0], ["H", "4c", 0.0774, 0.0129, 0.347], ["H", "4c", 0.0779, 0.2266, 0.3461], ["H", "4c", 0.0896, 0.6149, 0.8472], ["H", "4c", 0.0903, 0.7986, 0.7005], ["H", "4c", 0.1137, 0.5165, 0.4658], ["H", "4c", 0.1122, 0.6902, 0.3374], ["H", "4c", 0.2329, 0.2462, 0.9267], ["H", "4c", 0.229, 0.9623, 0.7975], ["N", "2a", 0, 0.36, 0]], "relaxed_in": "r²SCAN+rVV10", "before_relaxation": {"source": "a measured one from the Crystallography Open Database", "space_group": "C2", "cell": {"a": 11.177, "b": 11.755, "c": 5.896, "beta": 93.09}, "sites": [["C", "2a", 0, 0, 0], ["C", "2a", 0, 0.235, 0], ["C", "4c", 0.0437, 0.0589, 0.191], ["C", "4c", 0.044, 0.1771, 0.1922], ["C", "4c", 0.0452, 0.5373, 0.9202], ["C", "4c", 0.0719, 0.4255, 0.8724], ["C", "4c", 0.1616, 0.383, 0.719], ["C", "4c", 0.1628, 0.818, 0.5772], ["C", "4c", 0.1745, 0.4405, 0.514], ["C", "4c", 0.1749, 0.7593, 0.3751], ["C", "4c", 0.2381, 0.2915, 0.7728], ["C", "4c", 0.2382, 0.9087, 0.6325], ["H", "2a", 0, 0.9158, 0], ["H", "4c", 0.0719, 0.0178, 0.323], ["H", "4c", 0.0746, 0.2219, 0.328], ["H", "4c", 0.086, 0.6039, 0.861], ["H", "4c", 0.1046, 0.7992, 0.684], ["H", "4c", 0.121, 0.5007, 0.474], ["H", "4c", 0.1219, 0.6957, 0.336], ["H", "4c", 0.2302, 0.2499, 0.917], ["H", "4c", 0.2313, 0.9522, 0.773], ["N", "2a", 0, 0.3574, 0]]}}, "notes_on_the_results": {"notes": ["The strongest bonds, judged by their lengths, form separate C₂₂H₁₇N groups, and the shortest contact between those is H–H at 2.16 Å. Between atoms other than H it is C–C at 3.39 Å.", "No moments survive from a start with parallel spins.", "The band gap is indirect, from a point near k = (0.5, 0, −0.02) to a point near k = (0.6, 0, 0.13). At their nearest, the two edges' k-points lie 0.18 Å⁻¹ apart. The least direct gap lies at a point near k = (0.49, 0, 0.02). Here k is in the reciprocal axes of the conventional cell."]}, "run_times": {"relaxation_and_ground_state": ["The learned potential PET-MAD, first guess at the structure, which DFT may not use (40 atoms): 96 s on 4 vCPUs (AMD EPYC).", "r²SCAN+rVV10 single point (40 atoms, 24 k-points, spin-polarised): 12 s on 16 vCPUs (AMD EPYC).", "r²SCAN+rVV10 relaxation, 2 runs (40 atoms): 18 s (120 k-points, 2 steps) and 25 s (24 k-points, 11 steps) on 16 vCPUs (AMD EPYC).", "r²SCAN+rVV10 single point with band energies, 3 runs (40 atoms, 30 k-points): from 10 s (bands at 20 k-points) to 21 s (bands at 66 k-points) on 16 vCPUs (AMD EPYC), summing to 42 s.", "Together these used 32 vCPU-minutes."]}}